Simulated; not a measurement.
{"formula": "Pd5AgGe", "space_group": "P4/mmm", "property": "relaxed structure and formation energy", "method": {"name": "r²SCAN", "program": "dft", "known_error": "On alloys and other crystals with few anions or none in our tests, it missed measured formation enthalpies by 0.05 eV per atom and volumes by 1.5% on average. Its competing phases and elements may have used any of our builds. Put on one zero, their energies agreed within 0.13 meV per atom in nine of ten, but about one magnetic run in fifty ended in another state."}, "notes": ["A learned potential took the relaxation's first steps, and DFT finished it. No distortion of lower symmetry was looked for, except any that an order of spins or orbitals brings, so the crystal may be unstable against one.", "The hull is built from a list of measured and predicted phases of these elements, in the same method. Most of those were relaxed by a learned potential and then loosely by DFT, which in a few left the potential's cell as it was.", "In our tests the cohesive energies of 22 transition metals missed by 0.4 eV per atom on average, and a compound carries its elements' errors in proportion.", "The states at the Fermi level are averaged over about 0.1 eV.", "A label such as Pd1 counts that element's sites, in the structure's order.", "The formation energy is relative to fcc Pd (ferromagnetic in r²SCAN, unlike the real metal; the moments lower that metal by about 10 meV per Pd atom), fcc Ag and diamond Ge.", "Our list of phases has no other structure of this formula, so none was compared."], "values": {"formation_energy_eV_per_atom": -0.254, "energy_above_hull_meV_per_atom": 27, "cohesive_energy_eV_per_atom": 4.15, "band_gap_eV": 0.0, "states_at_fermi_level_per_eV_per_atom": 0.36, "unenhanced_sommerfeld_coefficient_mJ_per_K2_per_mol_of_atoms": 0.84, "density_g_per_cm3": 10.65, "volume_Å3_per_atom": 15.87, "magnetic_order": "none", "dimensions_of_bonding": 3, "is_polar": false, "nearest_neighbours_Å": {"Pd–Ge": 2.48, "Pd–Ag": 2.83, "Pd–Pd": 2.83}, "neighbours": {"Pd1": "8 Pd at 2.83 Å and 4 Ag at 2.84 Å [cuboctahedron]", "Pd2": "2 Ge at 2.48 Å (108° apart), 7 Pd (2 at 2.83, 4 at 2.84 and 1 at 2.91 Å) and 2 Ag at 2.83 Å", "Ag": "12 Pd (8 at 2.83 and 4 at 2.84 Å) [cuboctahedron]", "Ge": "8 Pd at 2.48 Å [cube]"}, "lowest_mixture_of_other_formulas": [{"formula": "Pd5Ge", "space_group": "C2/m", "share_of_atoms": 0.429, "formation_energy_eV_per_atom": -0.31, "structure_is_from": "the Materials Project"}, {"formula": "PdAg", "space_group": "R-3m", "share_of_atoms": 0.286, "formation_energy_eV_per_atom": -0.076, "structure_is_from": "the Materials Project"}, {"formula": "Pd3Ge", "space_group": "Pnma", "share_of_atoms": 0.286, "formation_energy_eV_per_atom": -0.439, "structure_is_by_analogy": true}], "energy_above_that_mixture_meV_per_atom": 27}, "structure": {"cell": {"a": 4.011, "c": 6.902}, "sites": [["Pd", "1a", 0, 0, 0], ["Pd", "4i", 0, 0.5, 0.2889], ["Ag", "1c", 0.5, 0.5, 0], ["Ge", "1b", 0, 0, 0.5]], "relaxed_in": "r²SCAN", "before_relaxation": {"source": "a calculated one from the Alexandria database", "space_group": "P4/mmm", "cell": {"a": 4.051, "c": 6.969}, "sites": [["Pd", "1a", 0, 0, 0], ["Pd", "4i", 0, 0.5, 0.2887], ["Ag", "1c", 0.5, 0.5, 0], ["Ge", "1b", 0, 0, 0.5]]}}, "notes_on_the_results": {"notes": ["No lower state came from starting with parallel spins."]}, "run_times": {"relaxation_and_ground_state": ["The learned potential PET-MAD, first guess at the structure, which DFT may not use (7 atoms): 12 s on 4 vCPUs (AMD EPYC).", "r²SCAN single point, 5 runs (7 atoms): from 8 s (96 k-points, spin-polarised) to 14 s (720 k-points) on 4 vCPUs (AMD EPYC), summing to 50 s.", "r²SCAN relaxation (7 atoms, 384 k-points, 5 steps): 17 s on 4 vCPUs (AMD EPYC).", "r²SCAN relaxation (7 atoms, 720 k-points, 4 steps): 10 s on 16 vCPUs (AMD EPYC).", "r²SCAN single point with band energies (7 atoms, 384 k-points, bands at 193 k-points): 13 s on 4 vCPUs (AMD EPYC).", "Together these used 8.8 vCPU-minutes."]}}